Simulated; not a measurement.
{"formula": "CaMn4Sb12", "space_group": "Im-3", "property": "altermagnetism and spin splitting", "method": {"name": "r²SCAN", "program": "dft", "known_error": "Its classing of a given order agreed with a second analysis for all 137 antiferromagnets in our tests, so it is as sure as the calculated order and structure."}, "notes": ["The values leave out spin–orbit coupling.", "The remaining notes are on the crystal's structure and ground state.", "r²SCAN can give a metal moments that are too large, or that the real one lacks, and can choose the wrong order."], "caution": "The crystal's structure or ground state is in some doubt; see the notes after the results.", "structure": {"cell": {"a": 9.596}, "sites": [["Ca", "2a", 0, 0, 0], ["Mn", "8c", 0.25, 0.25, 0.25], ["Sb", "24g", 0, 0.15, 0.3406]], "relaxed_in": "r²SCAN", "starting_structure": "a calculated one from the Alexandria database"}, "values": {"is_altermagnet": false, "largest_spin_moment_within_a_sphere_μB": 3.61, "best_other_order_less_best_altermagnet_meV_per_magnetic_atom": -36}, "ground_state": {"method": "r²SCAN", "program": "dft", "energy_above_hull_meV_per_atom": 78, "magnetic_order": "antiferromagnetic"}, "notes_on_the_results": {"notes": ["In the calculated order, spins are opposed in 1/3 of the Mn–Mn pairs at 4.80 Å and in 2/3 at 6.79 Å. The real crystal's pattern can be another.", "It isn't an altermagnet, since a translation takes one spin's atoms to the other's, which makes the two spins' bands the same at every k-point. Of the orders that were searched, the best altermagnet lies 36 meV per Mn higher. That compares the best order of each sort on the structure and k-points of the search's rougher runs, and so leaves out what each gains by relaxing.", "The remaining notes are on the crystal's structure and ground state.", "In its magnetic order, a distortion strains the crystal by up to 0.3% and shifts atoms by up to 0.03 Å, which is averaged out in the structure that is given."]}}